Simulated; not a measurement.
{"material": "amorphous Ba₀.₉Mg₀.₁O₁ on GaN", "family": "amorphous insulators on GaN and silicon carbide", "design": {"channel": "GaN", "host": "Ba", "guest": "Mg", "share": 0.1, "nitrogen": 0}, "what": "one cell of amorphous Ba₀.₉Mg₀.₁O₁", "formula": "Ba41Mg5O46", "method": "Quenched from the melt with the learned potential PET-MAD, which also gave the vibrations, and relaxed with its cell in r²SCAN (our DFT code). The gap with vibrations is from one snapshot, so its difference from the gap at rest is noisy. A gap is at Γ. It passes over one filled level for every 20 anions, and up to as many empty ones that are spread over fewer than ten atoms. Our DFT code is version 0.2.0, and VASP is version 6.6.1, in our patched build r10. PET-MAD gives forces in two ways, as the gradient of its energy and by a quicker direct prediction, which needn't agree with it. This cell was quenched with the gradient, and the glasses in the method's own check against measurements with the direct forces. The optical permittivity is from r²SCAN in VASP.", "check_against_measurements": {"summary": "Barriers for holes were compared with 18 photoemission values from three groups, mostly of simple oxides on GaN. A change of insulator within one group's values was 0.63 eV off, against 1.03 eV for predicting no change, but among the metal oxides alone it was hardly better than predicting no change. Barriers for electrons failed the same check (1.6 eV off, no better than no change), and oxynitrides, the interface's own dipole and the other properties are unchecked.", "properties": {"barrier for holes": {"bar": "missed, with an error in a change of 0.63 eV, where 0.5 was allowed and predicting no change gives 1.03", "least_change_taken_as_resolved": "0.65 eV"}}, "failed": {"barrier for electrons": "an error in a change of 1.63 eV, against a bar of 0.50 and 1.60 for predicting no change"}}, "known_limit": "Against 12 measured cases on GaN and SiC, ten of this method's conduction edges were within about 0.8 eV, as often high as low. MgO's was about 3 eV too low, and that of an oxide of Al and Ti 1.5 eV too high. So a change in the barrier for electrons between insulators was no better than predicting none.", "caveats": ["By our own rule, a cell is partly crystallised if its cations' strongest Bragg peak is over half a perfect crystal's. Glassy ones have 0.15 to 0.4 of it, and some lie between.", "The hybrid's gaps of these glasses can miss those of real films by about 2 eV either way. Silica's is 9.9 eV against a measured 8.9 (Afanas'ev and Stesmans, 2000), and MgO's barriers on GaN are 2.3 eV for holes and 0.1 for electrons, against a measured 1.2 and 2.8 (Supardan and colleagues, 2019)."], "quench_ps": 13.8, "partly_crystallised": false, "density_g_cm3": 5.136, "optical_permittivity_zz": 3.719, "gap_ev": {"r2scan": 2.38, "hse06": 3.218, "dielectric_dependent_pbe0": 4.09, "dielectric_dependent_pbe0_with_vibrations": 3.952}, "cations": {"Ba": {"anions_around": 4.683, "median_bond_angstrom": 2.641}, "Mg": {"anions_around": 4.0, "median_bond_angstrom": 1.962}}, "largest_force_left_ev_angstrom": 0.022, "structure_from_learned_potential": {"lattice_angstrom": [[12.961, 0.0, 0.0], [0.0, 12.961, 0.0], [0.0, 0.0, 12.961]], "sites_fractional": [["Ba", 0.5409, 0.6584, 0.7668], ["O", 0.293, 0.9131, 0.5303], ["O", 0.7403, 0.2824, 0.1209], ["Ba", 0.8885, 0.046, 0.7233], ["Ba", 0.6573, 0.178, 0.6072], ["O", 0.7944, 0.1548, 0.4742], ["Ba", 0.7029, 0.6732, 0.4162], ["O", 0.8525, 0.0234, 0.2321], ["Ba", 0.3922, 0.9164, 0.0753], ["O", 0.9786, 0.6445, 0.2087], ["Ba", 0.3789, 0.7269, 0.5388], ["Ba", 0.5475, 0.2466, 0.082], ["Ba", 0.2434, 0.7618, 0.8739], ["O", 0.6762, 0.9977, 0.6975], ["Ba", 0.0777, 0.2657, 0.7393], ["Ba", 0.2227, 0.2803, 0.0188], ["O", 0.4269, 0.0831, 0.7086], ["Ba", 0.3695, 0.2729, 0.771], ["Ba", 0.5637, 0.0517, 0.8475], ["O", 0.2547, 0.4129, 0.8744], ["O", 0.2165, 0.4933, 0.0945], ["Ba", 0.6742, 0.4801, 0.1893], ["O", 0.8846, 0.6676, 0.5011], ["O", 0.205, 0.1635, 0.8595], ["Mg", 0.824, 0.5799, 0.9082], ["O", 0.7678, 0.6845, 0.8123], ["O", 0.3977, 0.7136, 0.0622], ["Ba", 0.0512, 0.4443, 0.1977], ["Ba", 0.1129, 0.3594, 0.4897], ["Ba", 0.9716, 0.0927, 0.4464], ["Ba", 0.6985, 0.0231, 0.3657], ["Ba", 0.4472, 0.7153, 0.2578], ["O", 0.1975, 0.8703, 0.0458], ["O", 0.2411, 0.709, 0.316], ["Ba", 0.7797, 0.9914, 0.0462], ["O", 0.64, 0.6995, 0.2331], ["O", 0.0278, 0.8475, 0.4241], ["Ba", 0.4855, 0.967, 0.5798], ["Ba", 0.0743, 0.4955, 0.9099], ["Ba", 0.3889, 0.1023, 0.3374], ["O", 0.4799, 0.4808, 0.74], ["O", 0.3944, 0.9239, 0.2649], ["O", 0.3745, 0.2241, 0.1908], ["Ba", 0.6331, 0.3995, 0.8212], ["Mg", 0.886, 0.6606, 0.0899], ["O", 0.5876, 0.9392, 0.0102], ["O", 0.9269, 0.8336, 0.6601], ["O", 0.4109, 0.5568, 0.3977], ["O", 0.9605, 0.6338, 0.9638], ["Ba", 0.2285, 0.0446, 0.6837], ["Ba", 0.1251, 0.7923, 0.6316], ["Ba", 0.646, 0.7412, 0.0457], ["O", 0.4963, 0.4346, 0.1085], ["O", 0.7654, 0.574, 0.0448], ["O", 0.11, 0.6396, 0.773], ["O", 0.1451, 0.9048, 0.7982], ["O", 0.5387, 0.0991, 0.4545], ["Ba", 0.728, 0.8162, 0.6592], ["Ba", 0.822, 0.359, 0.4578], ["Ba", 0.943, 0.8035, 0.8716], ["Ba", 0.8859, 0.8359, 0.2644], ["Ba", 0.5476, 0.4767, 0.527], ["O", 0.8513, 0.2289, 0.7689], ["O", 0.2038, 0.6216, 0.5308], ["O", 0.053, 0.1217, 0.6141], ["O", 0.7803, 0.8714, 0.4515], ["Mg", 0.263, 0.58, 0.3973], ["O", 0.9152, 0.0049, 0.9114], ["O", 0.5498, 0.244, 0.8862], ["O", 0.9849, 0.283, 0.3515], ["O", 0.8548, 0.4527, 0.8314], ["Ba", 0.2689, 0.5198, 0.6962], ["Ba", 0.3534, 0.412, 0.2454], ["Ba", 0.107, 0.0175, 0.9565], ["Ba", 0.8567, 0.2904, 0.9529], ["O", 0.9548, 0.4076, 0.6113], ["O", 0.029, 0.3038, 0.0475], ["O", 0.5749, 0.6865, 0.5805], ["O", 0.835, 0.8063, 0.0745], ["O", 0.365, 0.7155, 0.7292], ["O", 0.2342, 0.3252, 0.6364], ["Ba", 0.0423, 0.6406, 0.397], ["Ba", 0.3834, 0.5265, 0.9857], ["O", 0.1769, 0.4703, 0.3425], ["Ba", 0.9032, 0.2063, 0.1982], ["Ba", 0.9249, 0.5955, 0.6783], ["Ba", 0.174, 0.6957, 0.1336], ["Ba", 0.2116, 0.8913, 0.3566], ["Mg", 0.8432, 0.3626, 0.705], ["Mg", 0.9078, 0.818, 0.5106], ["O", 0.7047, 0.3711, 0.6383], ["O", 0.685, 0.4758, 0.3911]]}, "structure_after_r2scan": {"lattice_angstrom": [[11.969, 0.035, -0.906], [0.035, 13.136, -0.197], [-0.906, -0.197, 13.414]], "sites_fractional": [["Ba", 0.5571, 0.6697, 0.786], ["O", 0.2761, 0.9025, 0.5321], ["O", 0.7893, 0.3069, 0.1166], ["Ba", 0.8872, 0.0491, 0.7059], ["Ba", 0.6324, 0.1932, 0.6086], ["O", 0.79, 0.148, 0.5], ["Ba", 0.6599, 0.6271, 0.4203], ["O", 0.8096, 0.0319, 0.2405], ["Ba", 0.3885, 0.9631, 0.0969], ["O", 0.9383, 0.5897, 0.2048], ["Ba", 0.3704, 0.7206, 0.5389], ["Ba", 0.5882, 0.2263, 0.0915], ["Ba", 0.2623, 0.7735, 0.8878], ["O", 0.6633, 0.0037, 0.6797], ["Ba", 0.0898, 0.2771, 0.725], ["Ba", 0.2533, 0.2753, 0.0178], ["O", 0.4372, 0.1094, 0.6932], ["Ba", 0.396, 0.2864, 0.7816], ["Ba", 0.5747, 0.0439, 0.8361], ["O", 0.2446, 0.4075, 0.8542], ["O", 0.1939, 0.5052, 0.0639], ["Ba", 0.7333, 0.4833, 0.1836], ["O", 0.8693, 0.6649, 0.4896], ["O", 0.2339, 0.1612, 0.8631], ["Mg", 0.8214, 0.6055, 0.895], ["O", 0.777, 0.7084, 0.7964], ["O", 0.385, 0.7053, 0.0629], ["Ba", 0.0752, 0.4268, 0.1755], ["Ba", 0.1672, 0.3733, 0.4769], ["Ba", 0.9708, 0.0817, 0.4558], ["Ba", 0.6659, 0.0377, 0.3713], ["Ba", 0.4316, 0.7412, 0.2557], ["O", 0.1893, 0.88, 0.0434], ["O", 0.2178, 0.7004, 0.3083], ["Ba", 0.7763, 0.9756, 0.0521], ["O", 0.6382, 0.7061, 0.2393], ["O", 0.003, 0.8393, 0.4233], ["Ba", 0.4606, 0.9978, 0.5465], ["Ba", 0.0634, 0.5024, 0.893], ["Ba", 0.3422, 0.134, 0.31], ["O", 0.4942, 0.4909, 0.7908], ["O", 0.3804, 0.9456, 0.2904], ["O", 0.3939, 0.1596, 0.1447], ["Ba", 0.6583, 0.4159, 0.9054], ["Mg", 0.8722, 0.661, 0.0849], ["O", 0.5659, 0.9344, 0.0063], ["O", 0.9162, 0.8408, 0.6501], ["O", 0.439, 0.5839, 0.3774], ["O", 0.9658, 0.6529, 0.977], ["Ba", 0.2408, 0.0373, 0.7092], ["Ba", 0.1226, 0.8014, 0.6394], ["Ba", 0.6054, 0.7406, 0.0542], ["O", 0.5175, 0.407, 0.1029], ["O", 0.7318, 0.5891, 0.0055], ["O", 0.1004, 0.6558, 0.7796], ["O", 0.1382, 0.9104, 0.805], ["O", 0.5048, 0.1463, 0.4376], ["Ba", 0.7025, 0.8235, 0.6375], ["Ba", 0.8245, 0.3431, 0.471], ["Ba", 0.9527, 0.8155, 0.8634], ["Ba", 0.8166, 0.8241, 0.2798], ["Ba", 0.5146, 0.4633, 0.5894], ["O", 0.893, 0.2426, 0.7683], ["O", 0.2156, 0.5791, 0.5018], ["O", 0.0644, 0.1122, 0.6252], ["O", 0.7346, 0.8706, 0.4529], ["Mg", 0.2768, 0.5682, 0.3685], ["O", 0.8945, 0.0257, 0.9098], ["O", 0.615, 0.2221, 0.9072], ["O", 0.001, 0.2585, 0.3807], ["O", 0.839, 0.4715, 0.8321], ["Ba", 0.2626, 0.5352, 0.7063], ["Ba", 0.4642, 0.4104, 0.2861], ["Ba", 0.1098, 0.0366, 0.9561], ["Ba", 0.8675, 0.2238, 0.9446], ["O", 0.9616, 0.4181, 0.6367], ["O", 0.0616, 0.2397, 0.0681], ["O", 0.5676, 0.6594, 0.6021], ["O", 0.8218, 0.8019, 0.0941], ["O", 0.3528, 0.7211, 0.7263], ["O", 0.3264, 0.3647, 0.6167], ["Ba", 0.0268, 0.6373, 0.3863], ["Ba", 0.3802, 0.5182, 0.9963], ["O", 0.2375, 0.4296, 0.3183], ["Ba", 0.9298, 0.1919, 0.2099], ["Ba", 0.901, 0.6037, 0.6671], ["Ba", 0.1525, 0.6998, 0.1114], ["Ba", 0.1859, 0.8851, 0.3547], ["Mg", 0.8397, 0.3747, 0.7171], ["Mg", 0.8831, 0.8141, 0.5048], ["O", 0.699, 0.3746, 0.6239], ["O", 0.6688, 0.4422, 0.3542]]}, "run_times": ["r²SCAN and HSE06 on the channel's crystal in our DFT code (4 atoms): 11 s on 16 vCPUs (Intel Xeon).", "melt and quench of the insulator on the channel with PET-MAD, 10 runs (275 atoms): 968 to 1,641 s each on 16 vCPUs (AMD EPYC).", "r²SCAN relaxation of the stack in our DFT code, 10 runs (365 atoms): 749 to 1,557 s each on 16 vCPUs (AMD EPYC, Intel Xeon).", "melt, quench and vibrations of the glass with PET-MAD, on its energy's gradient, 6 runs (92 atoms): 2,303 to 2,375 s each on 4 vCPUs (AMD EPYC).", "r²SCAN relaxation of the glass in our DFT code, 6 runs (92 atoms): 231 to 545 s each on 16 vCPUs (AMD EPYC, Intel Xeon).", "levels of the glass in our DFT code, once with HSE06 and twice with dielectric-dependent PBE0, 6 runs (92 atoms): 304 to 509 s each on 16 vCPUs (AMD EPYC, Intel Xeon)."]}